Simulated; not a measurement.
{"formula": "KNaSnS2", "space_group": "C2/m", "property": "band gap", "method": {"name": "HSE06, without phonons or spin–orbit coupling, but for the values that name the coupling", "program": "dft", "known_error": "In our tests on 150 semiconductors to which it gave 1 to 4 eV, HSE06 missed the measured gap by 0.3 eV on average, and was up to about 1 eV too narrow in ionic ones."}, "notes": ["The change that spin–orbit coupling makes to the gap is from HSE06 made self-consistent with it.", "Coordinates of k are in the reciprocal axes of the conventional cell."], "caution": "The crystal's structure or ground state is in some doubt; see the notes after the results.", "structure": {"cell": {"a": 20.026, "b": 3.94, "c": 7.206, "beta": 103.07}, "sites": [["K", "4i", 0.0678, 0, 0.2871], ["Na", "4i", 0.2507, 0, 0.7324], ["Sn", "4i", 0.4017, 0, 0.2048], ["S", "4i", 0.161, 0, 0.9978], ["S", "4i", 0.3381, 0, 0.4555]], "relaxed_in": "r²SCAN+rVV10", "starting_structure": "a calculated one from the Alexandria database"}, "values": {"band_gap_eV": 2.32, "gap_type": "direct", "valence_top_at": "Γ", "conduction_bottom_at": "Γ", "least_direct_gap_eV": 2.32, "band_gap_with_spin_orbit_eV": 2.31, "least_direct_gap_with_spin_orbit_eV": 2.31}, "ground_state": {"method": "r²SCAN+rVV10", "program": "dft", "energy_above_hull_meV_per_atom": 59, "band_gap_eV": 1.84, "band_gap_with_spin_orbit_eV": 1.83, "magnetic_order": "none"}, "notes_on_the_results": {"notes": ["The valence bands are as high at a point near k = (0.49, 0.01, 0.04), to within 0.01 eV.", "The remaining notes are on the crystal's structure and ground state.", "The crystal's relaxation moved far from the starting structure."]}, "run_times": {"this_property": ["HSE06 single point with band energies, 2 runs (10 atoms): 6 s (15 k-points, bands at 1 k-point) and 13 s (36 k-points, bands at 6 k-points) on 16 vCPUs (Intel Xeon).", "HSE06+SOC single point with band energies (10 atoms, 15 k-points, bands at 1 k-point): 31 s on 16 vCPUs (Intel Xeon).", "Together these used 13 vCPU-minutes."]}}